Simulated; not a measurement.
{"formula": "Sc3HfIr2", "space_group": "Pmc2_1", "property": "Bader charges", "method": {"name": "r²SCAN, with Bader's analysis of the density", "program": "our DFT code", "known_error": "In our tests on over 100 crystals, our DFT code's and VASP's mean charges of an element differed by 0.01 e in the median, and by about 0.3 e at most, in perchlorates, where our DFT code's match a calculation with all the electrons."}, "notes": ["A Bader charge is not an oxidation state: in a salt it's usually smaller, and in an alloy it also counts how the atoms share the space.", "Our own script averages the atoms' charges, and gives any maximum of the density on a bond between two like atoms of a non-metal or metalloid to those atoms.", "Electrons between the atoms, as in an electride, count as an atom's unless the density has a maximum there.", "The values leave out spin–orbit coupling."], "structure": {"cell": {"a": 4.368, "b": 8.248, "c": 6.596}, "sites": [["Sc", "2a", 0, 0.0869, 0], ["Sc", "2a", 0, 0.3248, 0.3668], ["Sc", "2b", 0.5, 0.1727, 0.6565], ["Hf", "2b", 0.5, 0.4194, 0.0199], ["Ir", "2a", 0, 0.3544, 0.7746], ["Ir", "2b", 0.5, 0.1581, 0.247]], "relaxed_in": "r²SCAN", "starting_structure": "a calculated one from the Alexandria database"}, "values": {"mean_charges_e": {"Sc": 1.48, "Hf": 1.44, "Ir": -2.93}, "mean_basin_volumes_Å3": {"Sc": 11.6, "Hf": 16.3, "Ir": 33.9}}, "ground_state": {"method": "r²SCAN", "program": "our DFT code", "energy_above_hull_meV_per_atom": 51, "magnetic_order": "none"}, "run_times": {"this_property": ["Our DFT code, r²SCAN single point with Bader charges (12 atoms, 400 k-points): 22 s on 16 vCPUs (AMD EPYC)."]}}